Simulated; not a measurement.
{"formula": "La2Cu2O2TeS", "space_group": "P4mm", "property": "point defect", "of": {"defect": "Mg on La's site", "site": ["La", "1b", 0.5, 0.5, 0.2725]}, "method": {"name": "r²SCAN supercell at one k-point, searched from several starting structures in PBEsol, corrected for its size, and set against HSE06's band edges", "program": "VASP 6.6.1, with our DFT code for the band edges and the permittivity, and pydefect 0.10.1 for the correction", "known_error": "Twenty-four acceptors' levels were 0.26 eV from measured ones on average, and mostly too deep; formation energies were 0.5 eV off for Schottky and Frenkel pairs, nearly all in halides, and a like calculation of neutral oxygen vacancies was 0.8 eV off."}, "notes": ["Only the nearest neighbours are listed, so longer bonds may be left out.", "The remaining notes are on the crystal's structure and ground state.", "r²SCAN puts Cu's and Ag's filled d levels too high, so such a compound's gap is typically 0.6 to 1.1 eV too narrow, and can close.", "With spin–orbit coupling a gap in r²SCAN is usually too narrow, so it needn't be nearer the real one than the gap without."], "caution": "Some of these results are doubtful; see the notes after them.", "values": {"host_band_gap_eV": 2.3, "stable_charges": [0, -1], "transition_levels": [{"charges": "0/-1", "above_valence_band_eV": 0.03, "below_conduction_band_eV": 2.27, "kind": "shallow acceptor"}], "formation_energy_with_fermi_level_at_valence_band_top_eV": {"0": 1.38, "-1": 1.41}, "formation_energy_with_fermi_level_in_mid_gap_eV": 0.26, "growth_for_these_energies": {"favours_the_defect": "most", "chemical_potentials_from_elements_at_0_K_eV": {"Mg": -2.86, "La": -5.14}, "in_equilibrium_with": ["the phases into which the crystal would decompose, in its place", "elemental Cu", "solid La₂O₂S from the Materials Project", "solid MgO from the Materials Project", "solid LaCuOS from the Materials Project"]}}, "structure": {"cell": {"a": 4.075, "c": 9.011}, "sites": [["La", "1a", 0, 0, 0], ["La", "1b", 0.5, 0.5, 0.2725], ["Cu", "2c", 0.5, 0, 0.6798], ["O", "2c", 0.5, 0, 0.1371], ["Te", "1a", 0, 0, 0.488], ["S", "1b", 0.5, 0.5, 0.8194]], "relaxed_in": "r²SCAN", "starting_structure": "a calculated one from the Open Quantum Materials Database"}, "ground_state": {"method": "r²SCAN", "program": "our DFT code", "energy_above_hull_meV_per_atom": 25, "magnetic_order": "none"}, "notes_on_the_results": {"notes": ["Charges from +1 to −1 were calculated, in a supercell of 64 atoms whose images lie 11.5 Å apart. There, at one mean-value k-point, away from Γ, VASP relaxed eight defect structures with PBEsol, and then, with r²SCAN, the best at each charge that the defect held. A relaxation stops, often at its first step in the second functional, once it is predicted to gain under 4 meV more in the first or 8 meV in the second, and that gain is counted. One that runs out of steps may have up to 50 meV left. The size correction (after Kumagai and Oba) uses a static permittivity of 17 to 23 by axis. Of two sites it is on the one that is lowest at a charge of −1, by 0.16 eV in PBEsol. Its other charges were started only there, and on another site its levels may differ.", "Aligned by the mean electrostatic potential, HSE06's valence-band top lies 0.49 eV below r²SCAN's, and its conduction-band bottom 0.20 eV above r²SCAN's, whose gap is 1.62 eV with the supercell's settings. These values leave out spin–orbit coupling, which narrows the ground state's gap by 0.13 eV. Unless it is said below, a deep level stays put while those edges move, so its depth changes by that edge's shift.", "The level (0/−1) is shallow: no deeper state of its hole was found by a search that began in PBEsol, and a hydrogen-like model with a calculated band mass of 0.91 free-electron masses binds it by roughly 0.029 eV.", "At a charge of −1, it has 4 O at 2.04 Å, where La had 4 O at 2.37 Å, and lies 0.9 Å off the site.", "These energies put the crystal 25 meV per atom above its competing phases of other formulas, which is within the functional's error, so it is taken as level with them, which narrows the chemical potentials' range or fixes them.", "Much of the conduction-band bottom lies on La, whose 4f levels r²SCAN misplaces, so the defect's levels are less sure than usual.", "O₂ is taken as no richer than at 1000 K and 1 bar, and all else is at 0 K. With the Fermi level less than 0.89 eV below the conduction-band bottom its energy is below zero, so it would form until it had pushed the Fermi level back."]}, "run_times": {"this_property": ["Our DFT code, r²SCAN single point (8 atoms, 64 k-points): 10 s on 4 vCPUs (AMD EPYC).", "Our DFT code, HSE06 single point with band energies (8 atoms, 64 k-points, bands at 1 k-point): 45 s on 16 vCPUs (AMD EPYC).", "Our DFT code, r²SCAN single point with band energies (8 atoms, 128 k-points, bands at 4 k-points): 12 s on 4 vCPUs (AMD EPYC).", "Our DFT code, r²SCAN DFPT Γ-point phonons, permittivity and Born charges with their ground state (8 atoms, 100 k-points, 324-point k-mesh for the density and further k-points of its own for the field's response): 37 s on 16 vCPUs (AMD EPYC).", "pydefect, finite-size charge corrections, 7 runs: 2 s each on 4 vCPUs, summing to 14 s.", "Its runs, timed or not, include those on the perfect crystal, and any on an element, but not those behind its hull of competing phases."]}}